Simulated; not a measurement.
{"material": "amorphous SiO₂/largely crystalline HfO₂ with an oxide layer of 75% Ga and 25% Sn", "family": "dipole layers between amorphous silica and largely crystalline hafnia", "design": {"dopant": "Ga", "codopant": "Sn", "share": 25}, "added_cations_1e14_per_cm2": {"Ga": 5.44, "Sn": 1.81}, "method": "Learned potentials made this structure. NEP89 quenched the two films, and PET-MAD relaxed them, and then, with every mass set to 25 u, melted the middle of the stack at 5000 K, held it at 3200 K for 4.5 ps, cooled it to 1400 K in 9 ps and then to 100 K, and relaxed it. r²SCAN at 500 eV (PAW, Γ point, dipole correction) then relaxed it for up to 12 steps, towards 0.12 eV/Å. Atoms tagged 0 stayed where the potentials put them, and those tagged 2 moved as one body. The undoped stacks' and crystalline oxides' values were calculated beforehand in the DFT code, with the same PAW files. A threshold shift is the vacuum step of a blank, which is the same stack with a layer of HfO₂, less this stack's.", "check_against_measurements": "This method missed its check: for six elements, differences between mean shifts were 0.32 V off, where 0.25 was allowed and predicting no change gives 0.44. That supports a large change's direction, and not its size. The other quantities are unchecked. No measured shift was compared for Ga. No measured shift was compared for Sn.", "limits": "There is no silicon channel, gate metal or fixed charge, and the layer was put at the interface by hand. The potentials have no explicit long-range electrostatics. PET-MAD's energies favour large dipoles more than r²SCAN's do, so it probably exaggerates differences between layers. The slab's free faces can set its gap. The melt's height is fixed by an assumed volume for each oxide, which the added thickness mostly repeats.", "note": "This is one small glass. Its step scatters from glass to glass by 0.6 to 1.2 V, depending on the layer, so only the mean of many is a prediction. A state's shares are as the DFT code divides it among the atoms, and another division would give other shares.", "zero_of_the_shifts": "The blank only adds HfO₂ to HfO₂, which should shift nothing, yet its vacuum step lies 0.26 ± 0.05 V from that of the stack with no layer, for an unknown cause. So the zero of these shifts is unsure by about that much, and those from the blank were mostly more negative than the measured ones.", "threshold_shift_of_all_cells_V": {"mean": 0.078, "standard_error": 0.067, "cells": 119, "mean_from_the_stack_with_no_layer": 0.344}, "r2SCAN": {"vacuum_step_hafnia_less_silica_eV": -2.26, "slab_gap_eV": 3.572, "highest_filled_state_shares": {"O": 0.96, "Si": 0.03, "Hf": 0.0, "Sn": 0.0, "Ga": 0.01}, "lowest_empty_state_shares": {"O": 0.56, "Si": 0.03, "Hf": 0.13, "Sn": 0.19, "Ga": 0.08}, "threshold_shift_V": 0.565, "largest_force_left_eV_per_angstrom": 0.057, "dopants": {"Ga": {"effective_coordination_number": 3.83, "oxygen_bond_angstrom": 1.835, "share_of_its_oxygens_on_Si": 0.5, "share_of_its_oxygens_on_Hf": 0.5}, "Sn": {"effective_coordination_number": 4.82, "oxygen_bond_angstrom": 2.019, "share_of_its_oxygens_on_Si": 0.6, "share_of_its_oxygens_on_Hf": 0.3}}, "Si_O_Si_bridges": 40, "oxygens_on_one_Si": 16, "O_O_bonds": 0}, "structure_from_the_learned_potentials": {"cell_angstrom": [10.5, 10.5, 29.0], "elements": "O O O O O Si Si O O O O O O O Si O O Si O O O Si Si Si Si O O Si O O O Si O Si O O O O O O O Si O O O Si O Si O O Si Si O O Si O Si O O Si Si O O O Si O Si O O Si O Si O O O O Hf Hf O Hf Hf O O O O O O O O Hf O O Hf Hf O Hf O Hf Hf O O O Hf O Hf Hf O Hf O Hf O O O O Hf O Hf Hf O Hf O Hf O Hf O O O O O O O O O O O O O O O Hf Hf Hf O O O O O O Sn O O O O Ga Ga Ga O Ga Ga Ga O O O O Sn", "tags": "000100001100000111100001011101001111100100100110101111101101001110011110211212212211111222212122211111211222112122121222111211122212112221212112111111111111111111111", "positions_angstrom": [[8.595, 2.858, 5.303], [7.49, 2.323, 7.613], [4.572, 2.184, 7.897], [2.675, 5.397, 14.43], [8.938, 7.068, 8.554], [7.246, 3.088, 6.204], [4.482, 1.883, 6.308], [7.182, 4.684, 6.486], [7.293, 3.602, 12.122], [4.738, 0.095, 9.602], [0.291, 10.341, 7.967], [3.583, 8.041, 5.851], [9.866, 8.601, 6.261], [5.073, 6.066, 6.415], [10.054, 2.414, 5.905], [9.945, 3.705, 11.706], [0.637, 5.845, 12.656], [4.679, 1.705, 9.427], [3.352, 2.356, 10.108], [5.875, 2.416, 5.624], [7.478, 7.368, 6.453], [3.532, 6.531, 6.455], [8.811, 2.454, 8.535], [1.158, 6.022, 14.172], [6.568, 6.095, 6.99], [8.542, 4.141, 9.042], [2.352, 10.018, 10.449], [3.128, 2.761, 11.656], [2.935, 6.519, 7.976], [3.548, 5.295, 9.962], [10.207, 0.818, 5.567], [3.209, 9.513, 6.439], [2.02, 3.869, 11.884], [9.658, 9.552, 11.768], [2.631, 1.422, 12.389], [4.553, 3.341, 12.258], [9.054, 1.196, 9.492], [2.65, 5.409, 5.641], [6.499, 6.269, 8.611], [5.944, 2.302, 10.272], [4.184, 0.282, 6.063], [2.167, 3.931, 6.182], [1.002, 5.286, 9.932], [8.343, 9.506, 8.08], [10.048, 2.59, 7.515], [8.093, 5.786, 9.264], [2.686, 7.684, 17.839], [9.527, 10.202, 8.977], [8.348, 6.038, 10.844], [0.786, 3.398, 5.479], [4.229, 6.52, 10.81], [2.028, 10.474, 11.974], [9.946, 9.244, 10.201], [4.111, 7.994, 10.111], [0.725, 4.724, 11.461], [2.064, 4.099, 7.817], [3.592, 9.43, 9.582], [3.482, 6.621, 12.262], [1.741, 9.798, 5.843], [8.827, 3.397, 12.857], [8.673, 8.107, 7.285], [3.147, 9.31, 8.041], [9.558, 8.353, 12.855], [0.427, 10.494, 12.235], [5.678, 5.004, 16.617], [3.262, 2.797, 5.778], [2.335, 5.307, 8.887], [5.69, 6.019, 11.121], [6.072, 1.335, 12.83], [5.973, 2.602, 11.873], [8.249, 10.307, 11.748], [0.245, 10.005, 6.377], [3.956, 2.791, 23.63], [7.851, 3.045, 19.194], [5.41, 1.01, 18.221], [1.515, 2.79, 23.691], [9.366, 1.022, 19.484], [2.664, 4.54, 23.265], [9.164, 8.039, 21.677], [1.282, 9.657, 17.589], [0.076, 6.289, 22.167], [9.205, 9.794, 23.627], [5.126, 8.664, 17.987], [8.849, 6.901, 15.738], [5.151, 3.994, 17.82], [5.001, 9.766, 20.148], [4.976, 2.853, 20.121], [9.204, 2.794, 23.629], [6.763, 2.792, 23.684], [2.663, 1.039, 23.264], [6.444, 1.042, 21.866], [0.086, 8.014, 18.078], [7.91, 4.541, 23.258], [3.881, 4.488, 19.476], [1.514, 9.788, 23.69], [0.077, 2.791, 22.161], [9.167, 1.048, 21.673], [0.996, 2.983, 17.736], [3.824, 1.134, 19.592], [10.288, 4.788, 18.002], [2.126, 2.648, 16.176], [2.606, 2.714, 19.134], [2.663, 8.038, 23.267], [9.734, 2.968, 16.34], [1.232, 6.296, 18.436], [5.325, 6.292, 22.157], [6.44, 4.542, 21.867], [7.911, 8.04, 23.259], [0.515, 5.2, 15.399], [6.711, 2.469, 17.641], [3.916, 1.042, 21.679], [7.844, 9.566, 19.403], [6.764, 6.292, 23.682], [3.957, 9.794, 23.636], [9.111, 7.999, 19.573], [3.915, 8.046, 21.68], [3.927, 7.907, 19.574], [7.913, 1.042, 23.256], [1.192, 1.04, 21.875], [0.079, 9.789, 22.16], [5.046, 6.279, 19.959], [8.96, 4.653, 19.595], [0.411, 1.039, 18.02], [5.326, 2.791, 22.158], [8.24, 0.932, 17.774], [2.677, 9.565, 16.148], [2.577, 6.172, 19.869], [1.19, 4.542, 21.879], [1.516, 6.289, 23.697], [3.959, 6.292, 23.633], [10.326, 9.82, 20.033], [6.764, 9.792, 23.685], [8.024, 6.363, 19.242], [2.633, 10.096, 19.046], [9.161, 4.547, 21.674], [3.912, 4.545, 21.677], [9.205, 6.291, 23.638], [10.438, 6.306, 20.082], [1.192, 8.036, 21.878], [8.934, 1.16, 15.858], [5.325, 9.792, 22.161], [9.48, 8.48, 14.821], [2.491, 4.829, 17.63], [6.441, 8.042, 21.868], [4.067, 7.789, 14.816], [5.244, 6.483, 16.821], [10.332, 9.94, 15.988], [8.1, 10.044, 14.706], [9.087, 4.902, 15.816], [10.334, 2.807, 19.942], [8.888, 1.964, 13.627], [7.251, 4.539, 16.672], [7.116, 1.956, 15.81], [7.14, 5.709, 12.12], [4.15, 7.99, 16.619], [2.521, 8.802, 14.498], [2.77, 9.42, 12.902], [7.613, 0.542, 13.226], [2.954, 4.192, 15.855], [6.231, 9.9, 18.711], [8.767, 4.629, 13.874], [4.775, 4.457, 15.317], [6.48, 6.111, 13.763], [1.052, 7.616, 14.605], [4.537, 6.079, 13.823]]}, "structure_after_r2SCAN": {"cell_angstrom": [10.5, 10.5, 29.0], "elements": "O O O O O Si Si O O O O O O O Si O O Si O O O Si Si Si Si O O Si O O O Si O Si O O O O O O O Si O O O Si O Si O O Si Si O O Si O Si O O Si Si O O O Si O Si O O Si O Si O O O O Hf Hf O Hf Hf O O O O O O O O Hf O O Hf Hf O Hf O Hf Hf O O O Hf O Hf Hf O Hf O Hf O O O O Hf O Hf Hf O Hf O Hf O Hf O O O O O O O O O O O O O O O Hf Hf Hf O O O O O O Sn O O O O Ga Ga Ga O Ga Ga Ga O O O O Sn", "tags": "000100001100000111100001011101001111100100100110101111101101001110011110211212212211111222212122211111211222112122121222111211122212112221212112111111111111111111111", "positions_angstrom": [[8.595, 2.858, 5.303], [7.49, 2.323, 7.613], [4.572, 2.184, 7.897], [2.794, 5.512, 14.391], [8.938, 7.068, 8.554], [7.246, 3.088, 6.204], [4.482, 1.883, 6.308], [7.182, 4.684, 6.486], [7.329, 3.638, 12.135], [4.766, 0.118, 9.603], [0.291, 10.341, 7.967], [3.583, 8.041, 5.851], [9.866, 8.601, 6.261], [5.073, 6.066, 6.415], [10.054, 2.414, 5.905], [9.989, 3.767, 11.706], [0.707, 5.923, 12.632], [4.709, 1.73, 9.429], [3.391, 2.392, 10.116], [5.875, 2.416, 5.624], [7.478, 7.368, 6.453], [3.532, 6.531, 6.455], [8.811, 2.454, 8.535], [1.279, 6.13, 14.123], [6.568, 6.095, 6.99], [8.542, 4.14, 9.048], [2.375, 10.039, 10.428], [3.16, 2.801, 11.658], [2.935, 6.519, 7.976], [3.558, 5.319, 9.963], [10.207, 0.818, 5.567], [3.209, 9.513, 6.439], [2.068, 3.928, 11.885], [9.69, 9.567, 11.778], [2.612, 1.472, 12.373], [4.584, 3.356, 12.277], [9.059, 1.197, 9.493], [2.65, 5.409, 5.641], [6.499, 6.269, 8.611], [5.976, 2.322, 10.285], [4.184, 0.282, 6.063], [2.167, 3.931, 6.182], [1.015, 5.318, 9.926], [8.343, 9.506, 8.08], [10.048, 2.59, 7.515], [8.098, 5.781, 9.246], [2.852, 7.875, 17.813], [9.527, 10.202, 8.977], [8.363, 6.07, 10.818], [0.786, 3.398, 5.479], [4.238, 6.556, 10.788], [2.078, 10.501, 11.952], [9.948, 9.253, 10.21], [4.177, 8.024, 10.078], [0.77, 4.775, 11.463], [2.064, 4.099, 7.817], [3.622, 9.455, 9.565], [3.483, 6.73, 12.235], [1.741, 9.798, 5.843], [8.868, 3.461, 12.849], [8.673, 8.107, 7.285], [3.147, 9.31, 8.041], [9.57, 8.373, 12.873], [0.484, 10.461, 12.262], [5.829, 5.183, 16.588], [3.262, 2.797, 5.778], [2.335, 5.307, 8.887], [5.668, 6.007, 11.213], [6.13, 1.38, 12.858], [6.008, 2.633, 11.884], [8.306, 10.365, 11.789], [0.245, 10.005, 6.377], [4.109, 2.994, 23.608], [8.036, 3.236, 19.159], [5.557, 1.214, 18.203], [1.667, 2.994, 23.669], [9.535, 1.213, 19.457], [2.817, 4.743, 23.243], [9.317, 8.243, 21.654], [1.458, 9.829, 17.534], [0.228, 6.492, 22.144], [9.358, 9.998, 23.604], [5.259, 8.881, 17.948], [8.998, 7.017, 15.761], [5.304, 4.173, 17.796], [5.167, 9.966, 20.122], [5.138, 3.056, 20.099], [9.357, 2.998, 23.607], [6.916, 2.995, 23.662], [2.816, 1.243, 23.242], [6.597, 1.246, 21.843], [0.258, 8.204, 18.058], [8.063, 4.745, 23.236], [4.05, 4.68, 19.443], [1.667, 9.992, 23.667], [0.23, 2.995, 22.138], [9.319, 1.251, 21.651], [1.146, 3.151, 17.717], [3.977, 1.335, 19.569], [10.476, 4.959, 17.993], [2.293, 2.81, 16.182], [2.769, 2.922, 19.116], [2.816, 8.242, 23.244], [9.859, 3.117, 16.334], [1.403, 6.486, 18.415], [5.478, 6.496, 22.134], [6.592, 4.746, 21.845], [8.063, 8.244, 23.236], [0.632, 5.302, 15.342], [6.877, 2.65, 17.609], [4.069, 1.246, 21.657], [7.986, 9.722, 19.364], [6.916, 6.496, 23.66], [4.11, 9.998, 23.614], [9.273, 8.185, 19.548], [4.068, 8.249, 21.657], [4.101, 8.097, 19.542], [8.066, 1.246, 23.234], [1.345, 1.244, 21.853], [0.232, 9.993, 22.138], [5.218, 6.484, 19.931], [9.138, 4.841, 19.57], [0.563, 1.216, 17.992], [5.479, 2.995, 22.135], [8.388, 1.102, 17.768], [2.836, 9.715, 16.092], [2.742, 6.37, 19.85], [1.343, 4.746, 21.857], [1.669, 6.493, 23.675], [4.112, 6.496, 23.611], [10.473, 10.013, 20.024], [6.917, 9.996, 23.662], [8.201, 6.545, 19.223], [2.784, 10.318, 19.006], [9.314, 4.751, 21.652], [4.065, 4.749, 21.654], [9.358, 6.494, 23.616], [10.605, 6.504, 20.062], [1.345, 8.239, 21.855], [9.084, 1.289, 15.839], [5.478, 9.996, 22.139], [9.61, 8.592, 14.826], [2.667, 5.036, 17.592], [6.594, 8.246, 21.845], [4.194, 7.887, 14.784], [5.456, 6.671, 16.84], [10.495, 10.086, 15.959], [8.22, 10.143, 14.75], [9.215, 5.024, 15.763], [10.503, 2.994, 19.93], [8.972, 2.037, 13.63], [7.39, 4.675, 16.634], [7.261, 2.078, 15.795], [7.204, 5.77, 12.121], [4.333, 8.135, 16.579], [2.659, 8.912, 14.47], [2.905, 9.494, 12.861], [7.677, 0.607, 13.267], [3.106, 4.359, 15.839], [6.383, 10.102, 18.667], [8.809, 4.709, 13.85], [4.913, 4.646, 15.306], [6.577, 6.262, 13.748], [1.177, 7.728, 14.564], [4.637, 6.208, 13.728]]}, "run_times": ["melt and quench of 2 cells with the learned potential PET-MAD, 64 runs (165 atoms): 4,170 to 7,216 s each on 4 vCPUs (AMD EPYC).", "r²SCAN relaxation, 128 runs (165 atoms): 129 to 1,462 s each on 16 vCPUs (AMD EPYC, Intel Xeon).", "HSE06 single point, 4 runs (165 atoms): 573 to 1,313 s each on 16 vCPUs (AMD EPYC, Intel Xeon)."]}